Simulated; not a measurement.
{"formula": "Zn2VN3", "space_group": "Cmc2_1", "property": "self-trapping of a carrier as a small polaron", "of": {"carrier": "hole"}, "method": {"name": "r²SCAN supercell at one k-point, searched from several distortions in PBEsol, with the carrier's self-interaction avoided by taking its energy from an orbital of the distorted, neutral cell and its forces from a run with a twentieth of it", "program": "VASP 6.6.1, with our DFT code for the permittivities", "known_error": "In 34 cases in oxides and halides, of which only three were free holes, it agreed with measurement on whether a carrier traps itself."}, "notes": ["A starting distortion around a single atom was calculated for N and Zn, and for no other element. The valence-band top is mixed with Zn's 3d levels, which r²SCAN puts too high. That favours a free hole, so a hole that would trap itself may have been missed.", "The remaining notes are on the crystal's structure and ground state.", "The gap in r²SCAN is typically 20 to 30% too narrow, by our tests."], "values": {"trapping_energy_eV": 0.0}, "structure": {"cell": {"a": 9.475, "b": 5.555, "c": 5.225}, "sites": [["Zn", "8b", 0.1665, 0.1642, 0], ["V", "4a", 0, 0.337, 0.4885], ["N", "4a", 0, 0.3548, 0.8453], ["N", "8b", 0.1524, 0.1803, 0.3869]], "relaxed_in": "r²SCAN", "starting_structure": "a calculated one from the Materials Project"}, "ground_state": {"method": "r²SCAN", "program": "our DFT code", "energy_above_hull_meV_per_atom": 0, "magnetic_order": "none"}, "notes_on_the_results": {"notes": ["The supercell has 72 atoms, and its images lie 9.5 Å apart. In that cell, at one mean-value k-point, away from Γ, VASP relaxed three starting distortions with PBEsol, in which none bound the hole, and then the likeliest of them with r²SCAN. In r²SCAN, at that k-point, the undistorted cell's highest filled orbital is 63% on N, 31% on Zn and 6% on V, counting only what lies within spheres about the atoms.", "No self-trapped hole was found. From the likeliest starting structure it spread too far to count as localised in both functionals, even when the forces that it exerts on the atoms were artificially increased. So the trapping energy is given as 0. A large polaron, wider than the cell, isn't ruled out."]}, "run_times": {"this_property": ["Our DFT code, r²SCAN single point (12 atoms, 72 k-points): 14 s on 4 vCPUs (Intel Xeon).", "Our DFT code, r²SCAN DFPT Γ-point phonons, permittivity and Born charges with their ground state (12 atoms, 5×5×5 k-mesh, further k-points of its own for the field's response): 2.1 min on 4 vCPUs (Intel Xeon 6975P-C).", "pydefect, finite-size charge corrections: 2 s on 4 vCPUs (AMD EPYC)."]}}